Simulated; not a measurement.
{"material": "amorphous SiO₂/largely crystalline HfO₂ with an oxide layer of 50% Ce and 50% Gd", "family": "dipole layers between amorphous silica and largely crystalline hafnia", "design": {"dopant": "Ce", "codopant": "Gd", "share": 50}, "added_cations_1e14_per_cm2": {"Ce": 3.63, "Gd": 3.63}, "method": "Learned potentials made this structure. NEP89 quenched the two films, and PET-MAD relaxed them, and then, with every mass set to 25 u, melted the middle of the stack at 5000 K, held it at 3200 K for 4.5 ps, cooled it to 1400 K in 9 ps and then to 100 K, and relaxed it. r²SCAN in VASP at 420 eV (PAW, Γ point, dipole correction) then relaxed it for up to 12 steps, towards 0.12 eV/Å. Atoms tagged 0 stayed where the potentials put them, and those tagged 2 moved as one body. A threshold shift is the vacuum step of a blank, which is the same stack with a layer of HfO₂, less this stack's. The learned potential is poor for open 4f shells, so it melted Y in place of Gd, and only the DFT relaxation tells the two apart. There Gd is trivalent, with its 4f electrons held in the core, so their levels are left out of the gap. Our DFT code has no PAW file of Eu, Gd or Yb with 4f in the core, so VASP calculated these cells. The undoped ones are our DFT code's.", "check_against_measurements": "This method missed its check: for six elements, differences between mean shifts were 0.32 V off, where 0.25 was allowed and predicting no change gives 0.44. That supports a large change's direction, and not its size. The other quantities are unchecked. No measured shift was compared for Ce. Measured with Gd alone, in other stacks: about −0.35 V from a cap of unknown dose, though +0.11 V without the gate's silicon overlayer (Caraveo-Frescas et al., Applied Physics Letters, 2012).", "limits": "There is no silicon channel, gate metal or fixed charge, and the layer was put at the interface by hand. The potentials have no explicit long-range electrostatics. PET-MAD's energies favour large dipoles more than r²SCAN's do, so it probably exaggerates differences between layers. The slab's free faces can set its gap. The melt's height is fixed by an assumed volume for each oxide, which the added thickness mostly repeats.", "note": "This is one small glass. Its step scatters from glass to glass by 0.6 to 1.2 V, depending on the layer, so only the mean of many is a prediction. A state's shares are of its weight inside VASP's PAW spheres, and another division would give other shares.", "zero_of_the_shifts": "The blank only adds HfO₂ to HfO₂, which should shift nothing, yet its vacuum step lies 0.26 ± 0.05 V from that of the stack with no layer, for an unknown cause. So the zero of these shifts is unsure by about that much, and those from the blank were mostly more negative than the measured ones.", "threshold_shift_of_all_cells_V": {"mean": -0.372, "standard_error": 0.061, "cells": 125, "mean_from_the_stack_with_no_layer": -0.116}, "r2SCAN": {"vacuum_step_hafnia_less_silica_eV": -1.67, "slab_gap_eV": 1.762, "highest_filled_state_shares": {"Si": 0.0, "O": 0.94, "Hf": 0.01, "Ce": 0.04, "Gd": 0.01}, "lowest_empty_state_shares": {"Si": 0.0, "O": 0.01, "Hf": 0.0, "Ce": 0.99, "Gd": 0.0}, "threshold_shift_V": 0.709, "largest_force_left_eV_per_angstrom": 0.299, "dopants": {"Ce": {"effective_coordination_number": 4.62, "oxygen_bond_angstrom": 2.191, "share_of_its_oxygens_on_Si": 0.5, "share_of_its_oxygens_on_Hf": 0.5}, "Gd": {"effective_coordination_number": 5.73, "oxygen_bond_angstrom": 2.328, "share_of_its_oxygens_on_Si": 0.26, "share_of_its_oxygens_on_Hf": 0.68}}, "Si_O_Si_bridges": 41, "oxygens_on_one_Si": 14, "O_O_bonds": 0}, "structure_from_the_learned_potentials": {"cell_angstrom": [10.5, 10.5, 29.0], "elements": "Si O Si O O Si Si O Si O O O O Si O Si O O O O Si O Si O O Si Si Si O O O O Si O O Si O O O Si O O O Si O Si O O O O O O O Si Si O O O O O O O Si Si Si O Si O O Si O O Hf Hf Hf Hf Hf O O O Hf Hf O Hf Hf O O O O O O Hf O O O O O O Hf Hf O Hf O O O O O O Hf O O O Hf O Hf O Hf Hf O O O O O Hf O Hf O O O O O Hf Hf O Hf Hf O O O O O O O O O Ce Gd O O O O O O O O Ce O Ce O O Gd Ce O Gd O Gd", "tags": "1111001010010000000001011110000101010010101000101011001100011111111100112221222221112211211212121111121211121212221211212212121212211221211121221111111111111111111111", "positions_angstrom": [[6.977, 4.755, 8.935], [3.791, 4.006, 11.43], [0.828, 1.276, 11.387], [2.19, 1.11, 12.353], [0.617, 8.298, 5.62], [5.634, 7.336, 8.301], [3.999, 3.93, 9.834], [6.863, 6.361, 8.75], [10.454, 7.367, 10.979], [8.092, 10.269, 7.696], [0.619, 5.64, 5.756], [4.93, 7.963, 9.629], [3.835, 1.949, 5.13], [0.667, 4.243, 6.586], [4.625, 6.351, 7.475], [8.202, 0.136, 6.102], [4.425, 3.103, 7.371], [7.179, 9.641, 5.29], [0.771, 4.534, 8.184], [8.822, 2.155, 8.331], [4.677, 1.736, 8.21], [5.533, 4.294, 9.484], [8.435, 2.931, 6.964], [2.453, 8.827, 9.522], [7.334, 1.096, 16.375], [2.193, 7.838, 12.867], [3.372, 0.003, 12.691], [1.352, 7.004, 6.216], [7.817, 1.752, 5.979], [5.42, 7.312, 5.128], [9.778, 3.491, 6.264], [10.326, 8.575, 9.869], [3.579, 0.453, 5.773], [4.641, 5.485, 14.005], [2.006, 3.444, 6.153], [3.702, 8.537, 10.51], [9.753, 10.49, 5.622], [1.272, 7.04, 7.85], [3.27, 7.472, 11.678], [5.799, 8.831, 5.695], [4.446, 0.812, 13.604], [2.869, 7.014, 5.668], [0.378, 2.818, 11.302], [7.788, 0.97, 8.745], [6.238, 1.427, 8.534], [0.658, 9.84, 6.118], [8.075, 4.342, 10.029], [2.009, 0.063, 5.563], [0.889, 6.176, 10.304], [0.725, 9.852, 7.727], [8.038, 0.57, 10.3], [7.884, 9.877, 12.752], [3.978, 0.544, 7.351], [3.627, 3.347, 5.976], [5.625, 3.935, 16.41], [1.13, 0.516, 9.977], [5.976, 8.555, 7.288], [4.214, 4.76, 5.377], [7.401, 4.099, 7.487], [1.438, 4.778, 16.148], [6.547, 5.087, 15.677], [3.885, 2.284, 9.546], [6.265, 5.45, 14.074], [1.546, 5.751, 8.904], [8.518, 0.598, 11.89], [2.998, 5.059, 9.188], [1.007, 9.555, 9.285], [9.249, 6.54, 11.615], [4.566, 9.791, 5.212], [4.319, 6.324, 5.872], [10.128, 0.389, 12.019], [0.771, 8.115, 12.174], [7.003, 4.402, 22.34], [9.59, 2.649, 23.438], [4.34, 9.651, 23.431], [2.753, 8.023, 18.303], [9.592, 9.648, 23.436], [8.443, 0.902, 23.864], [5.594, 6.15, 21.855], [2.872, 6.151, 22.051], [1.756, 4.402, 22.342], [5.743, 6.17, 19.759], [1.538, 7.998, 20.215], [10.393, 2.525, 19.781], [9.589, 6.147, 23.438], [5.634, 4.404, 23.815], [2.922, 1.133, 16.316], [9.576, 4.497, 19.806], [0.384, 7.904, 23.804], [6.965, 6.77, 13.55], [6.698, 9.535, 18.118], [1.756, 7.902, 22.334], [4.171, 4.553, 16.73], [8.442, 4.402, 23.866], [2.829, 3.616, 14.288], [0.383, 4.397, 23.812], [8.739, 2.555, 18.532], [10.111, 1.61, 15.074], [0.161, 6.254, 19.717], [7.602, 8.512, 14.17], [9.626, 6.105, 17.801], [7.005, 7.897, 22.336], [3.242, 7.281, 16.533], [2.869, 2.654, 22.054], [1.479, 0.878, 20.144], [3.995, 9.924, 18.405], [1.111, 2.455, 18.049], [0.345, 2.644, 21.856], [2.499, 0.822, 18.258], [8.124, 6.148, 22.044], [1.748, 6.243, 18.462], [5.591, 2.66, 21.855], [7.007, 0.902, 22.336], [2.869, 9.652, 22.043], [0.064, 9.622, 19.701], [5.632, 0.903, 23.803], [7.986, 0.704, 18.223], [5.526, 9.454, 19.675], [8.443, 7.894, 23.864], [6.876, 4.387, 20.218], [8.119, 2.653, 22.05], [3.193, 7.905, 23.861], [6.12, 9.153, 15.153], [4.34, 2.653, 23.441], [6.764, 7.923, 20.27], [1.754, 0.901, 22.337], [1.429, 9.56, 18.112], [3.193, 0.9, 23.862], [9.496, 7.886, 19.716], [0.342, 9.653, 21.851], [5.634, 7.902, 23.807], [3.053, 5.716, 15.297], [5.531, 2.883, 19.715], [3.192, 4.405, 23.872], [4.342, 6.152, 23.44], [8.283, 4.524, 18.197], [5.592, 9.647, 21.848], [8.842, 7.725, 15.55], [9.383, 0.761, 20.065], [4.373, 4.65, 19.663], [0.349, 6.147, 21.857], [3.842, 2.216, 18.912], [0.383, 0.897, 23.81], [8.116, 9.649, 22.054], [1.926, 6.711, 13.985], [2.605, 4.243, 18.412], [8.157, 2.632, 14.785], [6.432, 0.967, 19.907], [4.048, 9.922, 11.316], [6.306, 3.443, 17.814], [6.944, 6.143, 18.194], [1.508, 4.256, 20.224], [6.702, 4.124, 13.245], [4.372, 7.646, 19.451], [8.901, 4.06, 16.348], [4.499, 3.144, 13.15], [5.539, 2.705, 15.348], [9.23, 4.243, 11.777], [8.183, 2.04, 12.569], [9.651, 4.314, 13.838], [8.28, 7.925, 17.746], [1.278, 2.492, 15.416], [9.361, 9.845, 17.95], [5.192, 0.435, 15.798], [2.746, 9.24, 13.518], [9.999, 5.743, 15.528]]}, "structure_after_r2SCAN": {"cell_angstrom": [10.5, 10.5, 29.0], "elements": "Si O Si O O Si Si O Si O O O O Si O Si O O O O Si O Si O O Si Si Si O O O O Si O O Si O O O Si O O O Si O Si O O O O O O O Si Si O O O O O O O Si Si Si O Si O O Si O O Hf Hf Hf Hf Hf O O O Hf Hf O Hf Hf O O O O O O Hf O O O O O O Hf Hf O Hf O O O O O O Hf O O O Hf O Hf O Hf Hf O O O O O Hf O Hf O O O O O Hf Hf O Hf Hf O O O O O O O O O Ce Gd O O O O O O O O Ce O Ce O O Gd Ce O Gd O Gd", "tags": "1111001010010000000001011110000101010010101000101011001100011111111100112221222221112211211212121111121211121212221211212212121212211221211121221111111111111111111111", "positions_angstrom": [[6.981, 4.759, 8.927], [3.793, 4.062, 11.411], [0.974, 1.348, 11.306], [2.311, 1.192, 12.299], [0.617, 8.298, 5.62], [5.634, 7.336, 8.301], [4.0, 3.946, 9.813], [6.863, 6.361, 8.75], [10.459, 7.443, 10.936], [8.092, 10.269, 7.696], [0.619, 5.64, 5.756], [4.955, 7.961, 9.641], [3.835, 1.949, 5.13], [0.667, 4.243, 6.586], [4.625, 6.351, 7.475], [8.202, 0.136, 6.102], [4.425, 3.103, 7.371], [7.179, 9.641, 5.29], [0.771, 4.534, 8.184], [8.822, 2.155, 8.331], [4.677, 1.736, 8.21], [5.536, 4.295, 9.475], [8.435, 2.931, 6.964], [2.487, 8.818, 9.512], [7.49, 1.361, 16.278], [2.185, 7.934, 12.841], [3.454, 0.063, 12.673], [1.352, 7.004, 6.216], [7.817, 1.752, 5.979], [5.42, 7.312, 5.128], [9.778, 3.491, 6.264], [10.353, 8.644, 9.84], [3.579, 0.453, 5.773], [4.715, 5.629, 13.852], [2.006, 3.444, 6.153], [3.734, 8.553, 10.508], [9.753, 10.49, 5.622], [1.272, 7.04, 7.85], [3.269, 7.508, 11.685], [5.799, 8.831, 5.695], [4.548, 0.842, 13.579], [2.869, 7.014, 5.668], [0.559, 2.888, 11.162], [7.788, 0.97, 8.745], [6.238, 1.427, 8.534], [0.658, 9.84, 6.118], [8.097, 4.359, 10.001], [2.009, 0.063, 5.563], [0.86, 6.193, 10.294], [0.725, 9.852, 7.727], [8.065, 0.588, 10.289], [7.967, 10.103, 12.762], [3.978, 0.544, 7.351], [3.627, 3.347, 5.976], [5.774, 4.098, 16.242], [1.263, 0.551, 9.921], [5.976, 8.555, 7.288], [4.214, 4.76, 5.377], [7.401, 4.099, 7.487], [1.636, 4.972, 16.099], [6.716, 5.175, 15.426], [3.896, 2.293, 9.555], [6.335, 5.578, 13.845], [1.543, 5.76, 8.896], [8.629, 0.743, 11.831], [2.997, 5.073, 9.173], [1.064, 9.585, 9.263], [9.225, 6.658, 11.559], [4.566, 9.791, 5.212], [4.319, 6.324, 5.872], [10.236, 0.501, 11.927], [0.772, 8.192, 12.136], [7.195, 4.698, 22.105], [9.783, 2.945, 23.204], [4.532, 9.947, 23.196], [2.928, 8.279, 18.08], [9.785, 9.944, 23.201], [8.636, 1.198, 23.629], [5.786, 6.446, 21.62], [3.064, 6.447, 21.816], [1.949, 4.698, 22.108], [5.933, 6.451, 19.532], [1.734, 8.295, 19.994], [10.573, 2.813, 19.583], [9.782, 6.444, 23.203], [5.826, 4.701, 23.58], [3.005, 1.434, 16.155], [9.767, 4.785, 19.602], [0.576, 8.2, 23.57], [6.986, 6.93, 13.358], [6.85, 9.866, 17.93], [1.949, 8.198, 22.1], [4.352, 4.784, 16.561], [8.634, 4.698, 23.632], [2.925, 3.789, 14.203], [0.575, 4.693, 23.577], [8.93, 2.843, 18.366], [10.192, 1.786, 14.928], [0.336, 6.536, 19.493], [7.71, 8.616, 14.011], [9.809, 6.377, 17.607], [7.198, 8.193, 22.101], [3.421, 7.489, 16.337], [3.062, 2.95, 21.82], [1.679, 1.158, 19.942], [4.204, 10.212, 18.125], [1.284, 2.714, 17.876], [0.537, 2.94, 21.622], [2.676, 1.089, 18.074], [8.316, 6.444, 21.81], [1.957, 6.516, 18.292], [5.783, 2.956, 21.62], [7.199, 1.198, 22.102], [3.062, 9.948, 21.808], [0.254, 9.893, 19.483], [5.825, 1.199, 23.568], [8.174, 0.992, 18.108], [5.691, 9.728, 19.469], [8.636, 8.191, 23.629], [7.068, 4.681, 19.999], [8.311, 2.949, 21.815], [3.385, 8.201, 23.627], [6.374, 9.22, 15.206], [4.532, 2.949, 23.206], [6.938, 8.211, 20.033], [1.946, 1.197, 22.102], [1.63, 9.828, 17.908], [3.385, 1.196, 23.627], [9.689, 8.171, 19.502], [0.534, 9.949, 21.616], [5.826, 8.198, 23.573], [3.194, 5.883, 15.166], [5.723, 3.164, 19.511], [3.385, 4.701, 23.637], [4.534, 6.448, 23.206], [8.476, 4.797, 18.0], [5.785, 9.943, 21.613], [9.022, 7.902, 15.313], [9.588, 1.042, 19.874], [4.584, 4.919, 19.445], [0.541, 6.443, 21.623], [4.056, 2.471, 18.694], [0.576, 1.193, 23.576], [8.308, 9.945, 21.819], [1.891, 6.814, 13.97], [2.786, 4.485, 18.226], [8.243, 2.852, 14.644], [6.637, 1.245, 19.76], [4.106, 9.937, 11.303], [6.503, 3.674, 17.636], [7.104, 6.386, 17.956], [1.677, 4.54, 20.019], [6.733, 4.233, 13.037], [4.575, 7.931, 19.189], [9.116, 4.278, 16.19], [4.573, 3.175, 13.082], [5.617, 2.834, 15.23], [9.431, 4.349, 11.614], [8.36, 2.238, 12.412], [9.859, 4.431, 13.7], [8.427, 8.216, 17.489], [1.342, 2.688, 15.304], [9.543, 10.141, 17.768], [5.409, 0.515, 15.856], [2.757, 9.325, 13.484], [10.219, 5.977, 15.295]]}, "run_times": ["melt and quench of 2 cells with the learned potential PET-MAD, 64 runs (166 atoms): 2,301 to 6,951 s each on 4 vCPUs (AMD EPYC, Intel Xeon).", "r²SCAN relaxation in VASP, 128 runs (166 atoms): 1,410 to 22,341 s each on 16 vCPUs (AMD EPYC, Intel Xeon).", "HSE06 single point in VASP, 4 runs (166 atoms): 1,555 to 2,785 s each on 16 vCPUs (AMD EPYC, Intel Xeon)."]}